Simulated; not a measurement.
{"film": "amorphous Ga₂O₃", "guest": "W", "charge": "+5", "method": "Plane-wave PAW DFT in our DFT code, at Γ, in fixed periodic cells with one added atom of the guest. Many starts were proposed by a learned potential, and r²SCAN found every structure here, with a cutoff of 330 eV, coarse grids and a held total spin. Energies are single points at those structures, with a free spin and the program's search for lower electronic states, in r²SCAN, r²SCAN+rVV10 and PBEsol at 570 eV, and in HSE06 and DD-PBE0 at 510 eV. (The cutoffs are smooth, and the program's warnings quote their upper ends, 10% higher.) Another method may prefer another site, spin or path than r²SCAN's. DD-PBE0 is PBE0 with 1/ε∞ of exact exchange, here 0.29. A full shell with a wide gap was tested for a magnetic state only in r²SCAN. There is no spin–orbit coupling, and no thermal or zero-point term. A cell's highest filled and lowest empty Kohn–Sham levels are given where they lie at the guest, shifted for its images, which can put them outside the gap.", "cells": "The film is modelled by 6 periodic cells, with no surface, which were chosen from 8 for a low energy and a wide gap. First the learned potential PET-MAD-S 1.6 quenched them from the melt at a median rate of about 50 K/ps, with springs to keep hot anions from pairing. r²SCAN, in an earlier build of our DFT code, then aged each by keeping whichever of over 100 local disturbances lowered it, and r²SCAN+rVV10 relaxed it to zero stress. This record uses 2 of them.", "check_against_measurements": "This film and charge haven't been checked. In the method's main check, which it missed, singly charged ions' barriers in SiO₂ and As₂Se₃ were about a quarter too low. Six looser comparisons were from 56% too low to 31% too high, and four disputed or doubtful measurements were missed by factors of 2 to 9.", "known_errors": "Cells' barriers scatter by a median 21% of their mean. A missed chain leaves a barrier too high, and a missed site too low. Searched twice as hard from another seed, 11 barriers under 2.8 eV moved by a mean of 7% (37% at worst). Higher ones are usually too high: 11 moved by a mean of 12% (39% at worst), mostly downwards. The RPA, at r²SCAN's structures, differed from 113 full shells' barriers by a mean of 4%, and VASP's r²SCAN from 14 barriers by 1%. In cells four times as large, 9 barriers at charge +1 moved by a mean of 1.4%, and 3 other saddles weren't found again. Real films have rarer and deeper traps, and other defects, than a few small cells do.", "film_alone": {"atoms_in_a_cell": {"Ga": 42, "O": 63}, "density_g_per_cm3": 5.33, "r²SCAN_permittivity_at_Γ_as_a_median_of_three_cells": {"static": 11.27, "optical": 3.47}, "gap_at_Γ_eV": {"r²SCAN": 2.6, "r²SCAN+rVV10": 2.55, "PBEsol": 1.95, "HSE06": 3.78, "DD-PBE0": 4.93}}, "definitions": "A cell's barrier is the highest top on the lowest chain of hops found that takes the guest from its lowest site to a site at least 10 Å away, and counts from the lowest site. The search, in r²SCAN, pulled the guest from the low sites in many directions, ran elastic bands between some of them, converged the saddles that mattered, and relaxed to both sides of each. The other methods were run only at the first site and r²SCAN's one or two highest tops, so they can miss their own highest. It's that atom's own barrier, with no field and no other defect. The charge is the whole cell's, and the barrier has no correction for its images. The film's strain energy is that of its atoms as they stand, with the guest taken away, over the untouched film. Its lasting change compares the last site with the first, each emptied and relaxed. Two of the film's atoms count as bonded up to 0.33 Å over their covalent radii's sum, unless both are Si, Ge, B or P and they share two or more N, O or C neighbours. A bond is listed as broken or made only if their distance also changes by over 0.5 Å, and a metal's contacts with metals, Si or Ge aren't listed.", "this_charge's_mean_energy_over_the_stablest_at_mid-gap_eV": {"r²SCAN": 0.0, "HSE06": 0.0}, "mean_barrier_eV": {"r²SCAN": 7.53, "r²SCAN+rVV10": 7.45, "PBEsol": 6.66, "HSE06": 7.9, "DD-PBE0": 8.14}, "methods_spread_percent_of_r²SCAN's": 20, "methods_agree_on_the_cells'_order": true, "rates": {"about": "log₁₀ of the rate a second of such a move, from each method's mean barrier, with an assumed prefactor of 10¹³ a second, no field, and the film and the charge unchanged. An error of 0.2 eV is 1.5 powers of ten at 400 °C.", "100 °C": {"r²SCAN": -88.7, "r²SCAN+rVV10": -87.6, "PBEsol": -77.0, "HSE06": -93.7, "DD-PBE0": -96.9, "r²SCAN's_slowest_and_fastest_cells": [-106.1, -71.4]}, "400 °C": {"r²SCAN": -43.4, "r²SCAN+rVV10": -42.8, "PBEsol": -36.9, "HSE06": -46.1, "DD-PBE0": -47.9, "r²SCAN's_slowest_and_fastest_cells": [-53.0, -33.8]}}, "by_cell": {"cell 1": {"search": "4 paths that a learned potential proposed, 142 pulls and 6 bands met 172 sites and 19 converged saddles, in 10,973 force calls, of which the last 5,905 gained little or nothing.", "barrier_eV": {"r²SCAN+rVV10": 8.77, "PBEsol": 8.16, "HSE06": 8.88, "DD-PBE0": 9.0}, "r²SCAN": {"lowest_site": {"film's_bonds_changed": {"broken": {"Ga–O": 18}, "made": {"Ga–O": 10}}, "neighbours_Å": "O 1.77, O 1.78, O 1.84, O 1.95, O 2.00", "guest's_Bader_charge_e": 3.11, "cell's_moment_μB": 1.0, "guest's_Hirshfeld_moment_μB": 0.06, "film's_strain_energy_eV": 14.64}, "highest_top": {"distance_from_the_lowest_site_Å": 8.5, "film's_bonds_changed_since_then": {"broken": {"Ga–O": 20}, "made": {"Ga–O": 22}}, "neighbours_Å": "O 1.80, O 1.87, O 1.90, O 2.04, O 2.04, O 2.73", "guest's_Bader_charge_e": 2.74, "cell's_moment_μB": 1.0, "guest's_Hirshfeld_moment_μB": 0.75, "highest_filled_level": {"over_the_film's_valence_edge_eV": -0.34, "share_on_the_guest": 0.57}, "film's_strain_energy_eV": 16.2}, "hops": [{"top_eV": 2.8, "neighbours_at_the_top_Å": "O 1.83, O 1.84, O 1.85, O 1.99, O 2.57", "next_site_eV": 1.88, "neighbours_there_Å": "O 1.84, O 1.85, O 1.93, O 2.05, O 2.06, O 2.19, O 2.22", "guest_moves_Å": 1.6, "film's_largest_move_Å": 1.0, "lesser_sites_passed": 2}, {"top_eV": 5.96, "top_is": "the highest point of a pull or a band, as no saddle converged", "next_site_eV": 1.3, "neighbours_there_Å": "O 1.81, O 1.91, O 1.98, O 2.01, O 2.09, O 2.17", "guest_moves_Å": 0.4, "film's_largest_move_Å": 2.0, "lesser_sites_passed": 1}, {"top_eV": 5.37, "neighbours_at_the_top_Å": "O 1.73, O 1.76, O 1.83, O 1.83, O 2.85", "next_site_eV": 3.65, "neighbours_there_Å": "O 1.72, O 1.78, O 1.86, O 1.93, O 2.20, O 2.78", "guest_moves_Å": 2.7, "film's_largest_move_Å": 3.4, "lesser_sites_passed": 3}, {"top_eV": 8.64, "top_is": "the highest point of a pull or a band, as no saddle converged", "neighbours_at_the_top_Å": "O 1.74, O 1.83, O 1.91, O 1.94, O 2.56, Ga 2.88", "next_site_eV": 4.92, "neighbours_there_Å": "O 1.75, O 1.89, O 1.90, O 1.97, O 1.98, O 2.01", "guest_moves_Å": 3.0, "film's_largest_move_Å": 3.5, "lesser_sites_passed": 1}, {"top_is": "the highest point of a pull or a band, as no saddle converged", "neighbours_at_the_top_Å": "O 1.80, O 1.87, O 1.90, O 2.04, O 2.04, O 2.73", "next_site_eV": 4.48, "neighbours_there_Å": "O 1.79, O 1.79, O 1.87, O 1.98, O 2.07, O 2.11", "guest_moves_Å": 2.9, "film's_largest_move_Å": 2.4, "lesser_sites_passed": 5}, {"top_eV": 5.99, "top_is": "the highest point of a pull or a band, as no saddle converged", "neighbours_at_the_top_Å": "O 1.76, O 1.82, O 1.82, O 1.96, O 2.08, O 2.46", "next_site_eV": 2.69, "guest_moves_Å": 1.1, "film's_largest_move_Å": 1.2, "lesser_sites_passed": 1}], "film's_bonds_changed_at_the_end": {"broken": {"Ga–O": 38}, "made": {"Ga–O": 32}}, "lasting_change_in_the_film_eV": 3.39}}}, "doubts": ["Some of these results are doubtful; see the notes after them."], "notes_on_the_results": {"doubts": ["At the lowest site in cell 1, in PBEsol, an electron lies in the film, away from the guest.", "At the lowest site in cell 1, in r²SCAN, r²SCAN+rVV10, HSE06 and DD-PBE0, much of the spin lies in the film, away from the guest.", "The highest top in cell 1 is the highest point of a pull or a band, as no saddle converged, so it's rough, and more often too high than too low.", "In cell 1 the guest leaves the film damaged, so a lower way probably exists, which may be a collective one.", "At the lowest site in cell 2, the program questions the state or energy in PBEsol (changed_orbitals).", "At the highest top in cell 2, in r²SCAN, r²SCAN+rVV10, PBEsol, HSE06 and DD-PBE0, an electron lies in the film, away from the guest.", "At the highest top in cell 2, the program questions the state or energy in HSE06 and DD-PBE0 (gap_may_close).", "The highest top in cell 2 is the highest point of a pull or a band, as no saddle converged, so it's rough, and more often too high than too low.", "In the single step over the highest top in cell 2, one of the film's atoms moves 2.9 Å, and the guest only 0.3 Å. That may be what frees the guest, or a lower chain may avoid it."]}, "run_times": ["further relaxations at one charge, in r²SCAN at the searches' cutoff, in our DFT code, 2 runs (106 atoms): 115 to 151 s each on one H100.", "a stretch of the search for hops, in r²SCAN at the searches' cutoff, in our DFT code, 4 runs (106 atoms): 632 to 2,353 s each on one H100.", "searches for saddles and their ends with a learned potential, and not DFT, 4 runs (106 atoms): 730 to 1,083 s each on one shared H100.", "saddles from proposed paths, in r²SCAN at the searches' cutoff, in our DFT code, 2 runs (106 atoms): 220 to 245 s each on one H100.", "single points in r²SCAN, with the search for lower states, in our DFT code, 8 runs (105 to 106 atoms): 117 to 1,070 s each on 8 vCPUs (AMD EPYC 9755).", "single points in r²SCAN, then r²SCAN+rVV10, then PBEsol, with the search for lower states, in our DFT code, 5 runs (106 atoms): 195 to 283 s each on 8 vCPUs (AMD EPYC 9755).", "single points in HSE06, then DD-PBE0, with the search for lower states, in our DFT code, 5 runs (106 atoms): 24 to 42 s each on one H100.", "relaxations of the film with the guest taken out, in r²SCAN at the searches' cutoff, in our DFT code, 2 runs (105 atoms): 472 to 642 s each on 4 vCPUs (AMD EPYC 9755)."]}